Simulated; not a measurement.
{"formula": "Sr2AgF8", "space_group": "Immm", "property": "band gap", "method": {"name": "HSE06, without phonons or spin–orbit coupling", "program": "dft", "known_error": "We have no test on such magnets, and in our tests on 44 magnetic insulators of 3d metals HSE06 missed the measured gap by 0.7 eV on average."}, "notes": ["Whether the gap is direct is judged in the zone of the magnetic cell, which is twice as large as the crystal's primitive cell and folds its bands.", "The remaining notes are on the crystal's structure and ground state.", "r²SCAN can choose the wrong magnetic order, or give one to a crystal that really has none."], "structure": {"cell": {"a": 4.442, "b": 5.129, "c": 12.724}, "sites": [["Ag", "2a", 0, 0, 0], ["Sr", "4i", 0, 0, 0.3171], ["F", "4h", 0, 0.1942, 0.5], ["F", "4j", 0.5, 0, 0.2148], ["F", "8l", 0, 0.2471, 0.1154]], "relaxed_in": "r²SCAN", "starting_structure": "a calculated one from the Alexandria database"}, "values": {"band_gap_eV": 2.84, "gap_type": "indirect", "least_direct_gap_eV": 2.9, "sizes_of_the_largest_moments_within_atomic_spheres_μB": {"F": 0.48}}, "ground_state": {"method": "r²SCAN", "program": "dft", "energy_above_hull_meV_per_atom": 40, "band_gap_eV": 1.27, "magnetic_order": "antiferromagnetic"}, "run_times": {"this_property": ["HSE06 single point with band energies (22 atoms, 30 k-points, bands at 4 k-points, spin-polarised): 55 s on 16 vCPUs (AMD EPYC)."]}}